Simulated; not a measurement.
{"material": "amorphous Ti₃₆Si₃₄Nb₃₀ oxide", "family": "optical oxide films and glasses", "design": {"base": "Nb", "second": "Si", "second_percent": 34, "third": "Ti", "third_percent": 36, "fourth": null, "fourth_percent": 0}, "nominal_atomic_percent": {"Nb": 9.52, "O": 68.25, "Si": 10.79, "Ti": 11.43}, "method": "The learned potential PET-MAD-S 1.6 cooled 6 melts of about 103 atoms (starting temperature 3900 to 4200 K) at 86 to 92 K/ps, with its pressure corrected to DFT's, to 45% of their starting temperature, and then to 300 K in a few ps. r²SCAN+rVV10 then relaxed each glass's atoms and volume at 0 K. Springs kept the hot anions from pairing. So fast a quench leaves more disorder than a real glass has, and the composition may really crystallise or unmix. VASP then calculated the cells in r²SCAN+rVV10 at one k-point, without spin. A cell counts as relaxed if no force is over 0.15 eV/Å. A learned potential proposes how the ions follow a strain or a field, and directions in which it slides are pinned. That can leave one cell's modulus a fifth too high. The moduli are Voigt's averages, an upper bound. Neighbours are counted within 1.32 times the cation's usual distance to its three nearest anions, and their means are over the cations. The mean bond length averages each kind of bond's median. The formation energy is from the elements' crystals and molecules, whose runs had their own cutoff and k-meshes, with no correction. The electrons' responses are plain r²SCAN's. The spectrum is of independent electrons on a finer mesh, with the empty bands raised by HSE06's shift. Tauc's line is fitted where α is 30,000 to 200,000 per cm, and no gap is given where it ends well below the cells' lowest transitions. The index is at 633 nm, from ε∞ in a finite field, with that spectrum's dispersion.", "check_against_measurements": {"summary": "Against measurements on dense films and bulk glasses of oxides and oxynitrides, this method's mean error, and its root-mean-square error in a change, were: density 1% low and 5% (45 cases); Young's modulus 18% low and 21% (29 cases); index 1% high and 3% (34 cases); dielectric constant κ 3% low and 37% (76 cases); Tauc gap 13% low and 23% (31 cases, and 1 with no value). Over amorphous materials of all sorts, they were 1% high and 2% for 50 bond lengths, and 1% high and 13% for 53 coordination numbers. No formation energy or thermal conductivity was compared.", "properties": {"density": {"bar": "met", "least_change_taken_as_resolved": "12%"}, "Young's modulus": {"bar": "missed, with an error in a change of 21% (23% among films), against a bar of 11% and 64% for predicting no change", "least_change_taken_as_resolved": "26%"}, "refractive index": {"bar": "missed, with an error in a change of 4.1% among films, against a bar of 3.5% and 19% for predicting no change", "least_change_taken_as_resolved": "7%"}, "dielectric constant κ": {"bar": "missed, with an error in a change of 37% (45% among films), against a bar of 15% and 90% for predicting no change", "least_change_taken_as_resolved": "57%"}, "Tauc gap": {"bar": "missed, with an error in a change of 23%, against a bar of 9% and 39% for predicting no change", "least_change_taken_as_resolved": "26%"}, "mean bond length": {"bar": "missed, with an error in a change of 2.7% among films, against a bar of 2% and 22% for predicting no change", "least_change_taken_as_resolved": "4%"}, "mean coordination number": {"bar": "missed, with an error in a change of 13% (15% among films), against a bar of 10% and 69% for predicting no change", "least_change_taken_as_resolved": "17%"}}}, "density_g_per_cm3": {"mean": 3.4, "standard_error": 0.039, "cells": 6}, "youngs_modulus_gpa": {"mean": 80.938, "standard_error": 4.978, "cells": 5}, "refractive_index": {"mean": 1.965, "standard_error": 0.008, "cells": 4}, "static_dielectric_constant": {"mean": 13.399, "standard_error": 0.381, "cells": 4}, "tauc_gap_ev": {"mean": 4.368, "standard_error": 0.039, "cells": 4}, "mean_coordination": {"mean": 4.852, "standard_error": 0.035, "cells": 6}, "mean_bond_length_angstrom": {"mean": 1.828, "standard_error": 0.006, "cells": 6}, "formation_energy_ev_per_atom": {"mean": -3.009, "standard_error": 0.007, "cells": 6}, "reuss_lower_bound_on_youngs_modulus_gpa": 70.301, "neighbours": {"Nb": {"O": {"number": 5.467, "median_distance_angstrom": 1.936}}, "O": {"Nb": {"number": 0.777, "median_distance_angstrom": 1.936}, "Si": {"number": 0.626, "median_distance_angstrom": 1.625}, "Ti": {"number": 0.851, "median_distance_angstrom": 1.88}}, "Si": {"O": {"number": 4.0, "median_distance_angstrom": 1.625}}, "Ti": {"O": {"number": 5.129, "median_distance_angstrom": 1.88}}}, "spectrum": {"note": "Near and below the gap it includes the defect states that so fast a quench leaves.", "photon_energy_ev": [3.4, 3.9, 4.4, 4.9, 5.4, 5.9, 6.4, 6.9, 7.4], "epsilon_2": [0.0, 0.0, 0.044, 0.877, 2.78, 4.25, 4.323, 3.929, 3.65]}, "notes_on_the_results": {"remarks": ["Cell 3 gave no elastic constants. They came out unstable, which this method's noise can cause.", "HSE06's highest filled and lowest empty levels at Γ, which may be a defect's, lie 4.46, 4.28, 4.19, 4.51 eV apart in the cells. It puts the six levels on each side of the gap 1.17 eV further apart, on average, than r²SCAN does.", "Tauc's line is fitted to the cells' mean r²SCAN spectrum of independent electrons, raised by that much, where α is 30,000 to 200,000 cm⁻¹. α first reaches 10,000 cm⁻¹ at 4.55 eV and 100,000 cm⁻¹ at 4.95 eV.", "The cells' own indices are 1.979, 1.971, 1.941, 1.968, and those cells' mean density is 3.403 g/cm³."]}, "run_times": ["melt and quench on the learned potential PET-MAD-S 1.6 (with VASP's single points, to correct its pressure), 6 runs (101 to 104 atoms): 5,578 to 11,162 s each on 4 vCPUs (AMD EPYC).", "r²SCAN+rVV10 relaxation in VASP, 6 runs (101 to 104 atoms): 428 to 1,501 s each on 16 vCPUs (AMD EPYC, Intel Xeon).", "r²SCAN response to a field in VASP, 4 runs (101 to 104 atoms): 1,386 to 4,418 s each on 16 vCPUs (AMD EPYC, Intel Xeon).", "r²SCAN+rVV10 force constants in VASP, 4 runs (101 to 104 atoms): 600 to 1,003 s each on 16 vCPUs (AMD EPYC, Intel Xeon).", "r²SCAN+rVV10 elastic constants in VASP, 5 runs (101 to 104 atoms): 943 to 1,771 s each on 16 vCPUs (AMD EPYC, Intel Xeon).", "HSE06 levels in VASP, 4 runs (101 to 104 atoms): 236 to 378 s each on 16 vCPUs (AMD EPYC, Intel Xeon).", "r²SCAN optical spectrum in VASP, 4 runs (101 to 104 atoms): 676 to 1,191 s each on 16 vCPUs (AMD EPYC, Intel Xeon).", "r²SCAN+rVV10 elastic constants in VASP, with no result: 983 s on 16 vCPUs (AMD EPYC).", "r²SCAN response to a field in VASP (again, by damped steps, as the Born charges had missed their sum rule) (104 atoms): 2,676 s on 16 vCPUs (Intel Xeon)."]}